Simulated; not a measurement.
{"formula": "Co2GaAl", "space_group": "P4/mmm", "property": "electric field gradients and quadrupole couplings", "method": {"name": "r²SCAN", "program": "dft", "known_error": "In our tests on 74 crystals, none a known magnet or with a U, 83 quadrupole couplings lay typically 10% from the measured ones, but small ones can be far off, and in four salts with nearly degenerate d orbitals Fe's Mössbauer splittings were mostly 1.6 to 3 times too large."}, "notes": ["The gradients are for atoms at rest. Vzz is the tensor's principal value of largest size. A coupling is the size of eQVzz/h, for the isotope's tabulated quadrupole moment Q (Stone, IAEA, INDC(NDS)-0833, 2021).", "The gradients are those of the magnetic state, whose order, uneven filling of the orbitals or slight distortion can give a site a gradient or an asymmetry that the structure's symmetry forbids. Where it makes a site's atoms differ, the largest is given. An NQR line leaves out the hyperfine field of that order, which would split it.", "The remaining notes are on the crystal's structure and ground state.", "r²SCAN puts the magnetic metals Cr, Fe and Co too low in energy beside many of their compounds, so one that has been made can seem unstable, most of all where that element is among its competing phases.", "r²SCAN can give a metal moments that are too large, or that the real one lacks, and can choose the wrong order."], "caution": "Some of these results are doubtful; see the notes after them.", "values": {"sites": {"Co": {"Vzz_1e21_V_per_m2": 2.05, "asymmetry": 0.17, "isotope": "59Co", "quadrupole_coupling_size_MHz": 20.8, "highest_NQR_line_MHz": 4.45}, "Ga": {"Vzz_1e21_V_per_m2": 0.65, "asymmetry": 0.0, "isotope": "69Ga", "quadrupole_coupling_size_MHz": 2.68, "highest_NQR_line_MHz": 1.34}, "Al": {"Vzz_1e21_V_per_m2": -0.66, "asymmetry": 0.0, "Vzz_axis": "along c", "isotope": "27Al", "quadrupole_coupling_size_MHz": 2.34, "highest_NQR_line_MHz": 0.701}}}, "structure": {"cell": {"a": 3.973, "c": 2.919}, "sites": [["Co", "2e", 0, 0.5, 0.5], ["Ga", "1a", 0, 0, 0], ["Al", "1c", 0.5, 0.5, 0]], "relaxed_in": "r²SCAN", "starting_structure": "a calculated one from the Alexandria database"}, "ground_state": {"method": "r²SCAN", "program": "dft", "energy_above_hull_meV_per_atom": 2, "magnetic_order": "antiferromagnetic"}, "notes_on_the_results": {"notes": ["By Löwdin's projections, Al's p orbital along the axis of Vzz holds 0.83 electrons, and the two across it 0.77 each on average. These counts move charge from anions to cations, so they compare only between sites with like neighbours, and to about 0.03 electron. In our tests an imbalance of under 0.2 electron followed the gradient poorly.", "At Co and Ga, a coarser mesh of k-points may change the gradient by up to a quarter, or by 0.04 × 10²¹ V/m² where it is small."]}, "run_times": {"this_property": ["r²SCAN single point with electric field gradients, 2 runs (4 atoms, spin-polarised): 49 s (8,550 k-points) and 1.8 min (21,168 k-points) on 16 vCPUs (AMD EPYC).", "r²SCAN single point (4 atoms, 4,608 k-points, spin-polarised): 33 s on 16 vCPUs (AMD EPYC).", "Together these used 50 vCPU-minutes."]}}